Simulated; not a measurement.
{"formula": "HfZrCu6", "space_group": "Pmm2", "property": "electric field gradients and quadrupole couplings", "method": {"name": "r²SCAN", "program": "dft", "known_error": "In our tests on 74 crystals, 83 quadrupole couplings of various elements lay typically 10% from the measured ones, and within 25% four times in five, though small ones can be far off."}, "notes": ["The gradients are for atoms at rest. Vzz is the tensor's principal value of largest size. A coupling is the size of eQVzz/h, for the isotope's tabulated quadrupole moment Q (Stone, IAEA, INDC(NDS)-0833, 2021). A site's number counts its element's sites in the structure's order.", "Spin–orbit coupling is left out, which can move the gradients at and beside Hf. In our tests it moved some heavy elements' by next to nothing, and Bi's in Bi₂Se₃ by over half."], "caution": "Some of these results are doubtful; see the notes after them.", "structure": {"cell": {"a": 4.408, "b": 5.631, "c": 4.523}, "sites": [["Hf", "1a", 0, 0, 0], ["Zr", "1d", 0.5, 0.5, 0.3114], ["Cu", "1b", 0, 0.5, 0.9563], ["Cu", "1c", 0.5, 0, 0.348], ["Cu", "2g", 0, 0.2537, 0.4956], ["Cu", "2h", 0.5, 0.2384, 0.8163]], "relaxed_in": "r²SCAN", "starting_structure": "a calculated one from the Open Quantum Materials Database"}, "values": {"sites": {"Hf": {"Vzz_1e21_V_per_m2": 11.3, "asymmetry": 0.62, "isotope": "177Hf", "quadrupole_coupling_size_MHz": 922, "highest_NQR_line_MHz": 190}, "Zr": {"Vzz_1e21_V_per_m2": 5.22, "asymmetry": 0.64, "isotope": "91Zr", "quadrupole_coupling_size_MHz": 22.2, "highest_NQR_line_MHz": 6.24}, "Cu1": {"Vzz_1e21_V_per_m2": -1.61, "asymmetry": 0.94, "Vzz_axis": "along b", "isotope": "63Cu", "quadrupole_coupling_size_MHz": 8.59, "highest_NQR_line_MHz": 4.88}, "Cu2": {"Vzz_1e21_V_per_m2": -1.73, "asymmetry": 0.94, "Vzz_axis": "along b", "isotope": "63Cu", "quadrupole_coupling_size_MHz": 9.2, "highest_NQR_line_MHz": 5.23}, "Cu3": {"Vzz_1e21_V_per_m2": -1.51, "asymmetry": 0.9, "Vzz_axis": "along a", "isotope": "63Cu", "quadrupole_coupling_size_MHz": 8.06, "highest_NQR_line_MHz": 4.54}, "Cu4": {"Vzz_1e21_V_per_m2": -1.43, "asymmetry": 0.66, "Vzz_axis": "along a", "isotope": "63Cu", "quadrupole_coupling_size_MHz": 7.58, "highest_NQR_line_MHz": 4.06}}}, "ground_state": {"method": "r²SCAN", "program": "dft", "energy_above_hull_meV_per_atom": 42, "magnetic_order": "none"}, "notes_on_the_results": {"notes": ["By Löwdin's projections, Cu1's d orbitals hold 9.69 electrons, and dxy + dx²−y² − (dxz + dyz)/2 − dz² is 0.00, with z along the axis of Vzz; Cu2's d orbitals hold 9.68 electrons, and dxy + dx²−y² − (dxz + dyz)/2 − dz² is 0.00, with z along the axis of Vzz; Cu3's d orbitals hold 9.68 electrons, and dxy + dx²−y² − (dxz + dyz)/2 − dz² is −0.01, with z along the axis of Vzz. These counts move charge from anions to cations, so they compare only between sites with like neighbours, and to about 0.03 electron. A positive imbalance makes Vzz more positive, but uneven p orbitals, which aren't counted, often outweigh it.", "At Hf and Zr, a coarser mesh of k-points may change the gradient by up to a quarter, or by 0.04 × 10²¹ V/m² where it is small.", "Where the asymmetry is near 1, Vzz's sign and axis say little."]}, "run_times": {"this_property": ["r²SCAN single point with electric field gradients, 2 runs (8 atoms): 41 s (1,600 k-points) and 65 s (3,380 k-points) on 16 vCPUs (AMD EPYC).", "r²SCAN single point (8 atoms, 768 k-points): 83 s on 4 vCPUs (AMD EPYC).", "Together these used 34 vCPU-minutes."]}}